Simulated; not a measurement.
{"formula": "RbI", "space_group": "Fm-3m", "property": "the elastic constants, and the bulk, shear and Young's moduli", "method": {"name": "small strains, starting from the crystal as relaxed in r²SCAN", "program": "VASP 6.6.1", "run_in": "r²SCAN", "as_run": ["VASP strained the relaxed crystal, in r²SCAN."], "in_general": "The cell is strained slightly along each independent direction, its atoms are relaxed, and the elastic constants are read from the stresses, in the ground state's own method and magnetic order. The moduli are Hill's means for a dense polycrystal at 0 K. They say how a perfect crystal gives at first, and nothing of when it yields or breaks. Our DFT code, VASP or ABINIT gives the forces and stresses, and our own scripts fit the constants to them. Outside our DFT code they also relax the atoms, and they correct VASP's stress for its cutoff."}, "notes": ["VASP strained the relaxed crystal, in r²SCAN."], "caution": "Some of these results are doubtful; see the notes after them.", "values": {"bulk_modulus_in_GPa": 11, "shear_modulus_in_GPa": 6, "Young's_modulus_in_GPa": 14}, "structure": {"cell": {"a": 7.404}, "sites": [["Rb", "4a", 0, 0, 0], ["I", "4b", 0.5, 0.5, 0.5]], "relaxed_in": "r²SCAN", "starting_structure": "a measured one from the Crystallography Open Database"}, "notes_on_the_results": {"notes": ["Elastic constants in GPa (atoms relaxed under strains of about 1%): C₁₁ = 27.5, C₁₂ = 2.7, C₄₄ = 3.0.", "A polycrystal, by Hill's mean: bulk modulus 11.0 GPa, shear modulus 5.5 GPa, Young's modulus 14.2 GPa, Poisson's ratio 0.28. The crystal is so anisotropic that the mean is only a rough guide, since Reuss's and Voigt's bounds put the shear modulus between 4.3 and 6.7 GPa."]}, "run_times": {"this_calculation": ["The learned potential PET-OMat, finite-difference Hessian to precondition DFT's relaxation, 2 runs (2 atoms): 1 s each on 4 vCPUs (AMD EPYC).", "VASP, r²SCAN relaxation in a fixed cell for the elastic constants, 2 runs (2 atoms, 6×6×6 k-mesh, 1 step): 36 to 40 s each on 4 vCPUs (AMD EPYC).", "Together these used 5.2 vCPU-minutes."]}}